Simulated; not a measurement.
{"formula": "Ba3In2Sn3", "space_group": "Cmcm", "property": "orbital make-up of the electronic states", "method": {"name": "r²SCAN, with Löwdin's projections of the states", "program": "our DFT code", "known_error": "In our tests on 61 crystals, our DFT code and VASP agreed within 0.05 eV on a centre and 1 point on a share nine times in ten, but another choice of orbitals often changes a share by 10 to 60% of itself, and typically moves a centre by 0.1 eV, or by 0.3 for an early metal's d and 0.7 for a metal's p."}, "notes": ["Our DFT code projects the states on free atoms' orbitals, made orthogonal by Löwdin's method, and our own script averages over energy, so counts and shares are approximate.", "A shell's centre is the mean energy of the middle 80% of its filled states, over all its element's atoms, and its marks are the means around their 10% and 90% points. Its count includes its share of the bonds, so a formally empty shell has one too.", "Energies are from the Fermi level, and states are counted down to −17 eV. A shell may have gaps between its marks, so its centre is a mean and needn't be a level. Weight in a distant band can pull a mark far out, and the centre too.", "Densities of states are of both spins, and are converged to about 5%, except beside narrow peaks and in dips. Those at the Fermi level are averaged over about 0.1 eV, so beside a steep edge they take in its tail.", "The rest of the states lies in shells that aren't named, such as most elements' outer s, or in no orbital, as between the atoms. Most metals' empty p shells aren't projected on, so their neighbours' counts and shares take in part of that weight.", "The empty d shell of Ba is projected on for the shares, and not for the counts.", "The d shell of Ba is wide enough to take in part of the neighbours' states, so its weight at the Fermi level can be too high.", "These states are calculated without spin–orbit coupling, which would split Ba 5p, In 5p and Sn 5p."], "structure": {"cell": {"a": 5.024, "b": 13.225, "c": 16.904}, "sites": [["Ba", "4c", 0, 0.1566, 0.25], ["Ba", "8f", 0, 0.4319, 0.1063], ["In", "8f", 0, 0.2613, 0.5977], ["Sn", "4c", 0, 0.8624, 0.25], ["Sn", "8f", 0, 0.1316, 0.0472]], "relaxed_in": "r²SCAN", "starting_structure": "a calculated one from the Alexandria database"}, "values": {"filled_shells": {"Ba 5p": {"electrons_per_atom": 6.0, "centre_eV": -14.31, "lower_mark_eV": -14.5, "upper_mark_eV": -14.1}, "In 5s": {"electrons_per_atom": 1.3, "centre_eV": -5.88, "lower_mark_eV": -8.7, "upper_mark_eV": -3.3}, "In 5p": {"electrons_per_atom": 2.3, "centre_eV": -3.11, "lower_mark_eV": -8.4, "upper_mark_eV": -1.0}, "Sn 5s": {"electrons_per_atom": 1.6, "centre_eV": -7.11, "lower_mark_eV": -8.7, "upper_mark_eV": -3.5}, "Sn 5p": {"electrons_per_atom": 3.3, "centre_eV": -2.02, "lower_mark_eV": -5.5, "upper_mark_eV": -0.6}}, "states_at_the_fermi_level_per_eV_per_atom": 0.23, "mean_states_per_eV_per_atom_in_ranges_from_the_fermi_level": {"−1.5 to 0 eV": 0.5, "−0.3 to 0 eV": 0.26, "0 to 0.3 eV": 0.26, "0 to 1.5 eV": 0.65}, "shares_at_the_fermi_level_percent": {"Ba 5d": 43, "Sn 5p": 30, "In 5p": 12, "Sn 5s": 3, "In 5s": 3, "the rest": 8}, "states_at_the_fermi_level_per_eV_per_atom_of_its_element": {"Ba 5d": 0.26, "In 5s": 0.029, "In 5p": 0.11, "Sn 5s": 0.02, "Sn 5p": 0.18}}, "ground_state": {"method": "r²SCAN", "program": "our DFT code", "energy_above_hull_meV_per_atom": 43, "magnetic_order": "none"}, "notes_on_the_results": {"notes": ["Within 1.5 eV of the Fermi level the density of states, per eV and atom and averaged over about 0.1 eV, is highest (1.01) at the lower end of that range. Within 1.5 eV of the Fermi level it is lowest (0.22) at +0.05 eV."]}, "run_times": {"this_property": ["Our DFT code, r²SCAN single point with density of states, 2 runs (16 atoms, 192 k-points, 784-point k-mesh for the density of states): 2.2 min each on 16 vCPUs (Intel Xeon).", "Of these, the runs added for the analysis of the shells (methods run: r²SCAN) used 35 vCPU-minutes.", "Of these, the runs added for the analysis of the Fermi level (methods run: r²SCAN) used 36 vCPU-minutes.", "A calculation may also rest on runs that weren't added for it."]}}